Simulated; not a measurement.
{"formula": "Mg2BrCl3", "space_group": "R-3m", "property": "point defect", "of": {"defect": "Cl on Br's site"}, "method": {"name": "r²SCAN+rVV10 supercell at one k-point, searched from several starting structures in PBEsol, corrected for its size, and set against HSE06's band edges", "program": "VASP 6.6.1, with our DFT code for the band edges and the permittivity, and pydefect 0.10.1 for the correction"}, "notes": ["Charges from +2 to −2 were calculated, in a supercell of 48 atoms whose images lie 10.4 Å apart. There, at one mean-value k-point, away from Γ, VASP relaxed 17 defect structures with PBEsol, and then, with r²SCAN+rVV10, the best at each charge that the defect held. A relaxation stops, often at its first step in the second functional, once it is predicted to gain under 4 meV more in the first or 8 meV in the second, and that gain is counted. One that runs out of steps may have up to 50 meV left. The size correction (after Kumagai and Oba) uses a static permittivity of 3.5 to 6.3 by axis.", "Br₂ and Cl₂ are taken as no richer than at 1000 K and 1 bar, and all else is at 0 K.", "An electron that might trap itself beside it wasn't sought. Only the nearest neighbours are listed, so longer bonds may be left out. HSE06 often makes so wide a gap too narrow, by a few tenths of an eV or, in the widest, by over 2 eV, so levels may lie further from one edge or both than is given, and one just inside the true gap may be missed. The edges' error also passes into the formation energies of charged states, and of those with a shallow or localised carrier.", "The remaining notes are on the crystal's structure and ground state.", "The gap of a halide in r²SCAN+rVV10 is typically 25 to 35% too narrow, by our tests."], "caution": "Some of these results are doubtful; see the notes after them.", "values": {"host_band_gap_eV": 6.52, "stable_charges": [0], "transition_levels": [], "formation_energy_with_fermi_level_at_valence_band_top_eV": {"0": 0.01, "-1": 7.31, "-2": 13.96}, "formation_energy_with_fermi_level_in_mid_gap_eV": 0.01, "growth_for_these_energies": {"favours_the_defect": "most", "chemical_potentials_from_elements_at_0_K_eV": {"Cl": -1.86, "Br": -1.08}, "in_equilibrium_with": ["solid MgBr₂ from the Materials Project", "solid MgCl₂ from the Materials Project"]}}, "structure": {"cell": {"a": 7.346, "c": 18.01}, "sites": [["Mg", "3a", 0, 0, 0], ["Mg", "9e", 0.5, 0, 0], ["Br", "6c", 0, 0, 0.2459], ["Cl", "18h", 0.1657, 0.8343, 0.5921]], "relaxed_in": "r²SCAN+rVV10", "starting_structure": "a calculated one from the Alexandria database"}, "ground_state": {"method": "r²SCAN+rVV10", "program": "our DFT code", "energy_above_hull_meV_per_atom": 5, "magnetic_order": "none"}, "notes_on_the_results": {"notes": ["Aligned by the mean electrostatic potential, HSE06's valence-band top lies 0.54 eV below r²SCAN+rVV10's, and its conduction-band bottom 0.04 eV above r²SCAN+rVV10's, whose gap is 5.94 eV with the supercell's settings. Unless it is said below, a deep level stays put while those edges move, so its depth changes by that edge's shift.", "At a charge of 0, it has 3 Mg at 2.50 Å, where Br had 3 Mg at 2.64 Å. At a charge of +1 the defect has the localised hole. 63% of its orbital is on one Br, with 32% on one Cl nearby. The Br's 3 bonds to Mg, of 2.64 Å, lengthen by between 0.11 and 0.24 Å. The Br moves 0.20 Å relative to those neighbours. Of the atoms that hold it, one Br and one Cl close from 3.58 to 3.03 Å.", "These energies put the crystal 5 meV per atom above its competing phases of other formulas, which is within the functional's error, so it is taken as level with them, which narrows the chemical potentials' range or fixes them.", "The following capture's numbers are only for information, and aren't settled, since the energy of one of its two charges isn't. At a charge of +1 the defect can capture an electron from the conduction-band bottom, which frees 5.84 eV. The atoms then move, by 4.4 amu^½ Å in mass-weighted distance, and give 1.26 eV to phonons, so the emission peaks at 4.58 eV. Of that relaxation, 0.28 eV is the correction for the cell's size, mostly for the ions' polarisation beyond it. The motion and its forces are only those within the cell. By the forces that set off that motion, the phonons' mean energy is 28 meV, and so the Huang–Rhys factor is 44. That makes the band 0.45 eV wide at half its height in the cold, and 0.63 eV at 300 K. The two states' parabolas cross 4.2 eV up, which is the classical barrier to capture without light. Any error in HSE06's gap passes into these energies.", "A hole traps itself beside it by 0.68 eV, and in the perfect crystal by 0.65 eV, so the defect hardly binds it, and the energy and levels at a charge of +1 aren't counted.", "These numbers aren't settled, and are only for information. With the Fermi level at the valence-band top, the formation energy came out at −0.68 eV at a charge of +1. A localised carrier's energy is from an orbital of the distorted cell without it, and moves with its band edge from r²SCAN to HSE06. Counted from the valence-band top, the runs put the level (+1/0) at 0.68 eV."], "on_the_method": {"known_error": "This sort of defect wasn't checked systematically, but donors' levels deeper than 0.1 eV were 0.4 eV from measured ones on average, and anion vacancies' 0.6 eV; formation energies were 0.5 eV off for Schottky and Frenkel pairs, nearly all in halides, and a like calculation of neutral oxygen vacancies was 0.8 eV off."}}, "run_times": {"this_property": ["Our DFT code, r²SCAN single point, 2 runs (12 atoms): 6 s (3×3×3 k-mesh) and 7 s (5×5×5 k-mesh) on 4 vCPUs.", "Our DFT code, r²SCAN single point with band energies, 3 runs (12 atoms): from 6 s (3×3×3 k-mesh, bands at 3 k-points) to 8 s (4×4×4 k-mesh, bands at 4 k-points) on 4 vCPUs, summing to 22 s.", "Our DFT code, HSE06 single point (12 atoms, 25 k-points): 17 s on 16 vCPUs (Intel Xeon).", "Our DFT code, r²SCAN DFPT Γ-point phonons, permittivity and Born charges with their ground state (12 atoms, 3×3×3 k-mesh, further k-points of its own for the field's response): 21 s on 16 vCPUs (Intel Xeon).", "pydefect, finite-size charge corrections, 23 runs: 1 to 3 s each on 4 vCPUs, summing to 53 s.", "Its runs, timed or not, include those on the perfect crystal, and any on an element, but not those behind its hull of competing phases."]}}